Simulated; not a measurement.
{"material": "amorphous SiO₂/largely crystalline HfO₂ with an oxide layer of Ge, at 10.9×10¹⁴ cations/cm²", "family": "thinner and thicker dipole layers between amorphous silica and largely crystalline hafnia", "design": {"dopant": "Ge", "codopant": null, "share": 50, "cations": 12}, "added_cations_1e14_per_cm2": {"Ge": 10.88}, "method": "Learned potentials made this structure. NEP89 quenched the two films, and PET-MAD relaxed them, and then, with every mass set to 25 u, melted the middle of the stack at 5000 K, held it at 3200 K for 4.5 ps, cooled it to 1400 K in 9 ps and then to 100 K, and relaxed it. r²SCAN at 500 eV (PAW, Γ point, dipole correction) then relaxed it for up to 12 steps, towards 0.12 eV/Å. Atoms tagged 0 stayed where the potentials put them, and those tagged 2 moved as one body. The undoped stacks' and crystalline oxides' values were calculated beforehand in the DFT code, with the same PAW files. A threshold shift is the vacuum step of a blank, which is the same stack with a layer of HfO₂, less this stack's. The blank's layer has as many cations as this one. What HSE06 adds to the blank is taken from a blank with eight. No cell was tested for whether bonds still join the silica to the hafnia.", "check_against_measurements": "At this dose the method failed its check. With La, Al and Y, mean shifts from the blank were 0.37 V off, where predicting no shift gives 0.29, though the three came out in the measured order. From the stack with no layer, which wasn't the check's zero, they were 0.20 V off. The measured values were interpolated or scaled from other doses, and the other elements and quantities are unchecked at this one. No measured shift was compared for Ge.", "limits": "There is no silicon channel, gate metal or fixed charge, and the layer was put at the interface by hand. The potentials have no explicit long-range electrostatics. PET-MAD's energies favour large dipoles more than r²SCAN's do, so it probably exaggerates differences between layers. The slab's free faces can set its gap. The melt's height is fixed by an assumed volume for each oxide, which the added thickness mostly repeats.", "note": "This is one small glass. Its step scatters from glass to glass by 0.6 to 1.2 V, depending on the layer, so only the mean of many is a prediction. A state's shares are as the DFT code divides it among the atoms, and another division would give other shares.", "zero_of_the_shifts": "The blank only adds HfO₂ to HfO₂, which should shift nothing, yet its vacuum step lies 0.41 ± 0.05 V from that of the stack with no layer, for an unknown cause. So the zero of these shifts is unsure by about that much, and those from the blank were mostly more negative than the measured ones. This layer's mean shift is negative from the blank and positive from the stack with no layer, so the calculation doesn't show which way it moves a threshold.", "threshold_shift_of_all_cells_V": {"mean": -0.323, "standard_error": 0.074, "cells": 127, "mean_from_the_stack_with_no_layer": 0.088}, "r2SCAN": {"vacuum_step_hafnia_less_silica_eV": -1.571, "slab_gap_eV": 3.869, "highest_filled_state_shares": {"O": 0.96, "Si": 0.02, "Hf": 0.01, "Ge": 0.01}, "lowest_empty_state_shares": {"O": 0.55, "Si": 0.0, "Hf": 0.28, "Ge": 0.17}, "threshold_shift_V": -0.207, "largest_force_left_eV_per_angstrom": 0.079, "dopants": {"Ge": {"effective_coordination_number": 3.98, "oxygen_bond_angstrom": 1.753, "share_of_its_oxygens_on_Si": 0.22, "share_of_its_oxygens_on_Hf": 0.57}}, "Si_O_Si_bridges": 43, "oxygens_on_one_Si": 10, "O_O_bonds": 0}, "structure_from_the_learned_potentials": {"cell_angstrom": [10.5, 10.5, 30.0], "elements": "O O O Si O O Si Si O O O O O O Si O O Si Si O O O Si O O Si Si Si Si O O O Si Si O O O O O O O O O Si O Si O O O O O O Si Si Si O Si O Si O Si O O Si O Si Si O O O O O O O Hf O O O Hf O O O Hf O O O O Hf Hf Hf O Hf Hf Hf O Hf Hf O Hf O Hf Hf O O O Hf Hf O O O O O Hf O O O Hf O O O Hf Hf O Hf O Hf Hf O O O O O O O O O Hf O O O O O O O O O O O Ge O Ge O Ge Ge O Ge O Ge O Ge O O O Ge O O O Ge Ge Ge O O O O O Ge O O O O", "tags": "001010111011001110000110000011110101011110001100110011000111111100001100212122211211121222112121112111212212211112122212222121111112221122221212111111111111111111111111111111111111", "positions_angstrom": [[1.993, 1.491, 8.649], [4.124, 2.274, 7.252], [2.544, 7.924, 12.057], [9.264, 4.665, 5.727], [7.911, 1.369, 9.656], [5.684, 2.677, 5.22], [5.118, 8.922, 8.968], [3.087, 4.296, 11.019], [8.873, 3.868, 9.576], [8.797, 4.752, 7.282], [7.31, 8.175, 12.065], [0.423, 5.744, 9.382], [2.145, 7.383, 7.712], [10.11, 0.345, 8.404], [6.743, 6.237, 9.448], [8.607, 9.422, 10.104], [3.3, 3.558, 9.58], [0.971, 0.713, 7.641], [4.201, 2.12, 5.646], [4.209, 0.537, 5.284], [8.827, 8.846, 5.737], [1.558, 4.323, 11.57], [8.627, 0.073, 8.959], [0.707, 1.694, 6.358], [6.186, 9.282, 5.717], [2.077, 8.446, 6.479], [9.853, 7.606, 6.047], [4.667, 9.713, 6.105], [5.263, 2.586, 12.532], [4.957, 7.301, 12.818], [6.656, 2.686, 11.674], [6.583, 4.803, 8.662], [0.854, 7.152, 8.676], [7.846, 1.659, 11.266], [7.365, 2.613, 7.351], [4.14, 3.616, 12.044], [4.688, 10.034, 7.693], [3.741, 8.433, 9.644], [10.396, 3.239, 13.596], [1.103, 8.225, 9.867], [2.669, 10.351, 13.854], [10.065, 7.369, 7.673], [2.804, 2.816, 5.073], [7.881, 3.848, 8.269], [5.988, 9.643, 10.138], [0.04, 1.868, 12.736], [1.689, 9.894, 7.084], [1.978, 3.761, 7.35], [9.552, 5.34, 11.659], [6.292, 6.017, 11.004], [3.549, 8.567, 5.804], [7.71, 10.076, 7.74], [3.504, 6.674, 12.453], [9.472, 5.348, 10.034], [2.926, 2.761, 8.219], [8.186, 3.61, 5.054], [1.425, 3.113, 5.965], [5.977, 7.501, 8.698], [7.304, 9.45, 11.097], [4.358, 8.6, 16.505], [6.439, 6.854, 12.384], [9.373, 2.017, 11.636], [7.44, 0.272, 12.013], [2.47, 8.673, 10.618], [9.304, 6.249, 5.311], [7.235, 2.443, 5.729], [7.643, 9.903, 6.13], [7.726, 0.898, 5.438], [8.359, 6.457, 9.589], [3.536, 5.85, 11.026], [0.268, 4.088, 5.394], [0.856, 7.983, 5.496], [8.284, 4.867, 24.893], [9.417, 8.542, 21.295], [1.74, 3.114, 24.517], [8.706, 7.638, 18.595], [8.282, 1.368, 24.889], [0.268, 10.116, 23.132], [9.654, 8.365, 23.418], [4.145, 1.468, 21.31], [1.844, 0.972, 18.669], [0.266, 3.117, 23.13], [5.381, 6.63, 20.42], [6.436, 10.423, 17.547], [9.294, 4.534, 21.231], [2.991, 10.122, 22.934], [4.249, 8.137, 21.316], [1.74, 10.116, 24.519], [1.74, 6.614, 24.513], [6.991, 6.615, 24.521], [6.643, 3.006, 19.648], [2.752, 2.984, 20.794], [4.406, 8.367, 23.416], [3.012, 10.325, 20.74], [3.034, 8.367, 24.885], [9.408, 3.381, 16.722], [7.182, 4.057, 21.192], [10.3, 0.512, 13.571], [6.987, 3.115, 24.518], [4.351, 10.078, 19.271], [7.656, 6.133, 18.185], [4.518, 6.731, 17.16], [0.592, 1.366, 24.945], [3.891, 0.91, 16.462], [3.035, 4.865, 24.884], [9.654, 1.366, 23.418], [0.115, 1.424, 19.617], [5.843, 8.369, 24.946], [5.516, 3.114, 23.128], [1.585, 1.852, 12.213], [9.297, 1.238, 21.299], [3.709, 3.116, 18.901], [2.314, 1.958, 16.982], [2.993, 6.617, 22.93], [5.246, 4.804, 21.334], [5.519, 6.617, 23.131], [4.402, 1.365, 23.418], [0.593, 4.868, 24.943], [3.674, 6.608, 19.316], [8.242, 10.116, 22.934], [6.99, 10.116, 24.518], [9.652, 4.866, 23.418], [8.285, 8.366, 24.891], [2.069, 5.083, 15.293], [0.594, 8.363, 24.944], [2.42, 6.829, 20.86], [10.406, 8.301, 19.306], [7.301, 5.834, 20.233], [3.056, 5.756, 13.682], [1.598, 1.301, 21.132], [0.512, 8.238, 17.44], [8.241, 6.616, 22.935], [0.269, 6.615, 23.124], [5.842, 4.865, 24.942], [0.59, 6.379, 19.941], [2.485, 4.896, 21.173], [4.405, 4.865, 23.414], [5.84, 1.365, 24.944], [2.988, 3.111, 22.931], [3.033, 1.367, 24.893], [5.091, 5.368, 15.682], [8.238, 3.119, 22.934], [1.686, 8.75, 20.412], [5.521, 10.117, 23.125], [0.637, 8.693, 14.778], [5.618, 5.289, 18.416], [2.453, 10.25, 10.918], [0.888, 3.637, 16.483], [2.862, 0.664, 12.321], [6.295, 10.442, 15.08], [5.368, 3.502, 18.532], [5.663, 2.918, 14.081], [5.024, 10.154, 16.285], [0.292, 4.749, 12.728], [9.474, 2.227, 18.244], [7.689, 0.384, 16.077], [6.663, 7.107, 16.569], [9.988, 8.378, 16.053], [7.952, 4.862, 16.314], [8.616, 10.095, 21.009], [8.949, 9.767, 16.328], [4.54, 1.133, 12.336], [8.307, 1.949, 15.801], [10.322, 4.8, 19.844], [0.501, 5.643, 14.182], [9.315, 4.856, 18.396], [3.256, 3.374, 15.601], [7.53, 6.267, 15.284], [1.077, 10.341, 14.58], [5.997, 9.616, 19.11], [2.675, 6.257, 16.674], [9.604, 10.168, 19.385], [1.083, 0.879, 15.962], [0.89, 3.422, 19.76], [6.948, 10.081, 20.473], [5.008, 3.65, 15.508], [9.079, 7.077, 15.387], [7.131, 6.026, 13.615], [6.028, 7.851, 18.891], [5.769, 2.912, 16.932]]}, "structure_after_r2SCAN": {"cell_angstrom": [10.5, 10.5, 30.0], "elements": "O O O Si O O Si Si O O O O O O Si O O Si Si O O O Si O O Si Si Si Si O O O Si Si O O O O O O O O O Si O Si O O O O O O Si Si Si O Si O Si O Si O O Si O Si Si O O O O O O O Hf O O O Hf O O O Hf O O O O Hf Hf Hf O Hf Hf Hf O Hf Hf O Hf O Hf Hf O O O Hf Hf O O O O O Hf O O O Hf O O O Hf Hf O Hf O Hf Hf O O O O O O O O O Hf O O O O O O O O O O O Ge O Ge O Ge Ge O Ge O Ge O Ge O O O Ge O O O Ge Ge Ge O O O O O Ge O O O O", "tags": "001010111011001110000110000011110101011110001100110011000111111100001100212122211211121222112121112111212212211112122212222121111112221122221212111111111111111111111111111111111111", "positions_angstrom": [[1.993, 1.491, 8.649], [4.124, 2.274, 7.252], [2.553, 7.96, 12.01], [9.264, 4.665, 5.727], [7.911, 1.375, 9.624], [5.684, 2.677, 5.22], [5.137, 8.925, 8.953], [3.113, 4.314, 11.003], [8.882, 3.867, 9.566], [8.797, 4.752, 7.282], [7.316, 8.212, 12.068], [0.436, 5.745, 9.383], [2.145, 7.383, 7.712], [10.11, 0.345, 8.404], [6.764, 6.254, 9.414], [8.604, 9.433, 10.1], [3.313, 3.551, 9.58], [0.971, 0.713, 7.641], [4.201, 2.12, 5.646], [4.209, 0.537, 5.284], [8.827, 8.846, 5.737], [1.59, 4.34, 11.566], [8.631, 0.072, 8.949], [0.707, 1.694, 6.358], [6.186, 9.282, 5.717], [2.077, 8.446, 6.479], [9.853, 7.606, 6.047], [4.667, 9.713, 6.105], [5.321, 2.619, 12.469], [4.963, 7.336, 12.766], [6.713, 2.732, 11.618], [6.592, 4.816, 8.646], [0.854, 7.152, 8.676], [7.886, 1.683, 11.226], [7.365, 2.613, 7.351], [4.189, 3.658, 12.022], [4.688, 10.034, 7.693], [3.764, 8.393, 9.606], [10.436, 3.197, 13.54], [1.107, 8.249, 9.844], [2.742, 10.35, 13.747], [10.065, 7.369, 7.673], [2.804, 2.816, 5.073], [7.881, 3.848, 8.269], [5.978, 9.648, 10.147], [0.103, 1.852, 12.638], [1.689, 9.894, 7.084], [1.978, 3.761, 7.35], [9.57, 5.33, 11.644], [6.3, 6.049, 10.963], [3.549, 8.567, 5.804], [7.71, 10.076, 7.74], [3.51, 6.712, 12.401], [9.48, 5.346, 10.021], [2.926, 2.761, 8.219], [8.186, 3.61, 5.054], [1.425, 3.113, 5.965], [6.019, 7.525, 8.664], [7.308, 9.48, 11.093], [4.362, 8.616, 16.361], [6.443, 6.884, 12.335], [9.428, 2.021, 11.552], [7.466, 0.311, 11.995], [2.495, 8.689, 10.563], [9.304, 6.249, 5.311], [7.235, 2.443, 5.729], [7.643, 9.903, 6.13], [7.726, 0.898, 5.438], [8.378, 6.461, 9.577], [3.548, 5.871, 10.986], [0.268, 4.088, 5.394], [0.856, 7.983, 5.496], [8.266, 4.934, 24.775], [9.401, 8.606, 21.184], [1.722, 3.181, 24.399], [8.723, 7.657, 18.492], [8.264, 1.435, 24.771], [0.25, 10.182, 23.014], [9.637, 8.432, 23.3], [4.139, 1.523, 21.195], [1.834, 0.996, 18.533], [0.248, 3.184, 23.012], [5.392, 6.703, 20.324], [6.454, 10.439, 17.395], [9.282, 4.589, 21.112], [2.973, 10.189, 22.816], [4.248, 8.213, 21.201], [1.722, 10.182, 24.402], [1.723, 6.681, 24.395], [6.973, 6.682, 24.403], [6.648, 3.058, 19.547], [2.744, 3.04, 20.671], [4.389, 8.434, 23.298], [3.021, 10.372, 20.603], [3.017, 8.434, 24.768], [9.427, 3.4, 16.586], [7.166, 4.107, 21.088], [10.377, 0.458, 13.409], [6.969, 3.182, 24.4], [4.369, 10.145, 19.134], [7.675, 6.156, 18.082], [4.514, 6.76, 17.07], [0.574, 1.433, 24.828], [3.922, 0.929, 16.331], [3.017, 4.932, 24.766], [9.636, 1.432, 23.3], [0.111, 1.465, 19.478], [5.825, 8.436, 24.828], [5.498, 3.181, 23.01], [1.653, 1.868, 12.128], [9.291, 1.301, 21.175], [3.717, 3.157, 18.795], [2.324, 1.952, 16.843], [2.975, 6.684, 22.812], [5.238, 4.872, 21.222], [5.501, 6.684, 23.013], [4.384, 1.432, 23.3], [0.576, 4.935, 24.825], [3.686, 6.665, 19.222], [8.224, 10.183, 22.817], [6.972, 10.182, 24.4], [9.634, 4.933, 23.3], [8.267, 8.432, 24.773], [2.106, 5.087, 15.237], [0.576, 8.43, 24.826], [2.409, 6.874, 20.737], [10.406, 8.352, 19.194], [7.295, 5.873, 20.118], [3.049, 5.804, 13.628], [1.597, 1.341, 20.988], [0.522, 8.302, 17.334], [8.223, 6.682, 22.817], [0.251, 6.682, 23.006], [5.824, 4.932, 24.825], [0.574, 6.429, 19.841], [2.471, 4.947, 21.056], [4.388, 4.932, 23.296], [5.823, 1.432, 24.826], [2.97, 3.178, 22.813], [3.015, 1.434, 24.776], [5.061, 5.386, 15.597], [8.22, 3.186, 22.816], [1.683, 8.798, 20.295], [5.503, 10.183, 23.007], [0.698, 8.669, 14.674], [5.611, 5.33, 18.319], [2.537, 10.272, 10.824], [0.92, 3.627, 16.398], [2.935, 0.685, 12.226], [6.31, 10.445, 14.929], [5.375, 3.547, 18.426], [5.726, 2.931, 14.016], [5.037, 10.165, 16.133], [0.308, 4.734, 12.704], [9.461, 2.28, 18.128], [7.702, 0.397, 15.925], [6.673, 7.112, 16.47], [10.018, 8.4, 15.932], [7.974, 4.874, 16.196], [8.613, 10.162, 20.886], [8.978, 9.795, 16.147], [4.604, 1.17, 12.248], [8.335, 1.959, 15.668], [10.315, 4.844, 19.727], [0.491, 5.61, 14.171], [9.328, 4.888, 18.27], [3.278, 3.365, 15.468], [7.553, 6.286, 15.193], [1.139, 10.31, 14.446], [6.011, 9.67, 18.97], [2.67, 6.244, 16.649], [9.593, 10.211, 19.261], [1.112, 0.873, 15.81], [0.881, 3.465, 19.658], [6.952, 10.148, 20.337], [5.027, 3.666, 15.415], [9.096, 7.098, 15.296], [7.136, 6.025, 13.538], [6.038, 7.903, 18.785], [5.783, 2.939, 16.841]]}, "run_times": ["melt and quench of 2 cells with the learned potential PET-MAD, 64 runs (180 atoms): 3,212 to 9,440 s each on 4 vCPUs (AMD EPYC, Intel Xeon).", "r²SCAN relaxation, 128 runs (180 atoms): 86 to 940 s each on 16 vCPUs (AMD EPYC, Intel Xeon).", "HSE06 single point, 4 runs (180 atoms): 495 to 1,134 s each on 16 vCPUs (AMD EPYC)."]}